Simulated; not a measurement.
{"conductor": "TiN (rock salt)", "space_group": "Fm-3m (225)", "shape": "a free-standing (111) film with both faces ending in Ti", "atoms_in_the_bare_cut's_repeat": "Ti2N", "nominal_thickness_nm_at_r²SCAN's_lattice": 0.37, "series": ["The (111) films of TiN (rock salt) with both faces ending in Ti"], "about": "The ballistic conductance counts the channels that are open along the current, with the atoms at rest. It's the most that this perfect periodic structure could pass, with ideal contacts, and isn't a resistivity: a real line conducts far less once it's longer than a mean free path, and roughness can scatter its surface's states most.", "method": "Plane-wave PAW DFT in VASP, in r²SCAN, PBEsol and RPBE, at 450 eV, with the datasets N and Ti_pv, about 15 Å of vacuum and no dipole correction. The structure is r²SCAN's, and in PBEsol and RPBE it's scaled evenly to that method's own bulk volume, without being relaxed again. The self-consistent run, which gives the work function, has a Gaussian smearing of 0.06 eV, and k-points that span 60 Å or more. In its fixed potential we took the bands and their slopes at 1099 k-points in r²SCAN, on a mesh that is 4 times as fine near the Fermi level. Our own script then continued each level linearly across its cell of that mesh, found the chemical potential at 300 K, and averaged the number of open channels over the electrons' energies. The bulk's values are calculated likewise, along the same direction. The nominal thickness is that of a layer that holds the conductor's atoms at the bulk's mean volume for an atom. The excess energy is at 0 K, over as much of the bulk crystal as its atoms make, with the rest as Ti metal. That is a lower bound, as the conductor may form a richer compound before it can stand beside that element. 1 fΩ m² is 10⁻¹⁵ Ω m², and one quantum is 77.5 µS.", "structure_found_by": "It's a flat cut through the crystal. It keeps r²SCAN's bulk lattice along its plane, in the shortest repeat. PBEsol relaxed all its atoms, both as cut and from a shaken start with no symmetry. The shaken one ended no lower, to within 4 meV, so r²SCAN then relaxed the other. Longer repeats and other packings weren't searched, so it needn't be the lowest form, and a real film might reconstruct or break up. r²SCAN's relaxation has 0.1 eV of smearing, and k-points that span 40 Å or more. With those it also tried a start with parallel moments and one with mixed signs. The cell is 0.129 eV lower with moments, so it was relaxed again with them, and the other methods start from those. Each method's final run also started from larger moments, whose state is taken, with no further relaxation, if it's over 3 meV lower. Another magnetic order may be lower still.", "tests": "Our sums gave free electrons' exact conductance within 1% in one, two and three dimensions, but they can miscount at a node or a small gap, usually upwards, unless the mesh there is very fine. Several metals' bulk conductances are within about 1% of those that a second code, our DFT code, gave by another method, and CoSi's and CuAl2's within 3%. A finer mesh moved most tested bulks' by at most about 1%. In seven films, of Cu, Ru, Mo, NiAl, MoP, CoSi and NbAs, a cutoff of 600 eV, 5 Å more vacuum, denser k-points or a finer mesh for the bands moved r²SCAN's conductance by at most 1.1%, its excess energy by 0.4% and its work function by 0.03 eV (0.7%). ", "lab_check": "The conductance hasn't been checked against measurements. The work functions missed our check, on 24 clean faces of ten elements, in films of 1.5 nm or more, against Derry, Kern and Worth's recommended values (as arXiv:1902.07811 quotes them). On average r²SCAN's were 0.28 eV (5.9%) off, PBEsol's 0.20 eV (4.2%) and RPBE's 0.41 eV (8.7%), mostly too low, where our mark was 5%. Their changes between faces were 38 to 43% off, against a mark of 35%, though about 89% had the right sign.", "doubts": ["Some of these results are doubtful; see the notes after them."], "results": {"r²SCAN": {"ballistic_conductance_along": {"[10-1]": {"in_quanta_of_2e2_over_h_per_nm_of_width": 5.63, "per_area_of_the_cross_section_per_fOhm_m2": 1.19, "the_bulk's_per_fOhm_m2": 1.26, "over_the_bulk's": 0.946, "quanta_with_the_chemical_potential_shifted_by_eV": {"-0.2": 3.04, "-0.1": 5.07, "+0.1": 4.79, "+0.2": 5.47}, "percent_in_the_up_spin": 50, "conductivity_over_the_bulk's_if_all_states_had_one_lifetime": 0.367}, "[1-21]": {"in_quanta_of_2e2_over_h_per_nm_of_width": 5.97, "per_area_of_the_cross_section_per_fOhm_m2": 1.26, "the_bulk's_per_fOhm_m2": 1.28, "over_the_bulk's": 0.984, "quanta_with_the_chemical_potential_shifted_by_eV": {"-0.2": 3.07, "-0.1": 5.23, "+0.1": 5.05, "+0.2": 5.66}, "percent_in_the_up_spin": 50, "conductivity_over_the_bulk's_if_all_states_had_one_lifetime": 0.367}}, "density_of_states_at_the_chemical_potential_per_eV_and_atom_of_the_conductor": 1.14, "the_bulk's_density_of_states": 0.409, "work_function_eV": 4.55, "excess_energy_eV_per_atom": 0.617, "excess_energy_per_nominal_surface_J_m2": 1.91, "moments_in_the_atoms'_spheres_muB": {"least": -0.53, "most": 0.53, "sum": 0.0}}, "PBEsol": {"lengths_scaled_by": 0.9933, "ballistic_conductance_along": {"[10-1]": {"in_quanta_of_2e2_over_h_per_nm_of_width": 5.97, "per_area_of_the_cross_section_per_fOhm_m2": 1.27, "the_bulk's_per_fOhm_m2": 1.27, "over_the_bulk's": 1.0, "quanta_with_the_chemical_potential_shifted_by_eV": {"-0.2": 5.0, "-0.1": 4.88, "+0.1": 4.91, "+0.2": 4.96}, "percent_in_the_up_spin": 50, "conductivity_over_the_bulk's_if_all_states_had_one_lifetime": 0.345}, "[1-21]": {"in_quanta_of_2e2_over_h_per_nm_of_width": 6.19, "per_area_of_the_cross_section_per_fOhm_m2": 1.32, "the_bulk's_per_fOhm_m2": 1.3, "over_the_bulk's": 1.02, "quanta_with_the_chemical_potential_shifted_by_eV": {"-0.2": 5.03, "-0.1": 4.98, "+0.1": 5.07, "+0.2": 5.09}, "percent_in_the_up_spin": 50, "conductivity_over_the_bulk's_if_all_states_had_one_lifetime": 0.345}}, "density_of_states_at_the_chemical_potential_per_eV_and_atom_of_the_conductor": 1.31, "the_bulk's_density_of_states": 0.404, "work_function_eV": 4.61, "excess_energy_eV_per_atom": 0.612, "excess_energy_per_nominal_surface_J_m2": 1.92, "moments_in_the_atoms'_spheres_muB": {"least": -0.42, "most": 0.42, "sum": 0.0}}, "RPBE": {"lengths_scaled_by": 1.0095, "ballistic_conductance_along": {"[10-1]": {"in_quanta_of_2e2_over_h_per_nm_of_width": 5.75, "per_area_of_the_cross_section_per_fOhm_m2": 1.2, "the_bulk's_per_fOhm_m2": 1.23, "over_the_bulk's": 0.979, "quanta_with_the_chemical_potential_shifted_by_eV": {"-0.2": 3.04, "-0.1": 4.54, "+0.1": 4.77, "+0.2": 5.07}, "percent_in_the_up_spin": 50, "conductivity_over_the_bulk's_if_all_states_had_one_lifetime": 0.357}, "[1-21]": {"in_quanta_of_2e2_over_h_per_nm_of_width": 6.03, "per_area_of_the_cross_section_per_fOhm_m2": 1.26, "the_bulk's_per_fOhm_m2": 1.26, "over_the_bulk's": 1.0, "quanta_with_the_chemical_potential_shifted_by_eV": {"-0.2": 3.04, "-0.1": 4.68, "+0.1": 4.95, "+0.2": 5.21}, "percent_in_the_up_spin": 50, "conductivity_over_the_bulk's_if_all_states_had_one_lifetime": 0.357}}, "density_of_states_at_the_chemical_potential_per_eV_and_atom_of_the_conductor": 1.31, "the_bulk's_density_of_states": 0.44, "work_function_eV": 4.36, "excess_energy_eV_per_atom": 0.532, "excess_energy_per_nominal_surface_J_m2": 1.62, "moments_in_the_atoms'_spheres_muB": {"least": -0.45, "most": 0.45, "sum": 0.0}}}, "agreement_on_the_conductance_per_area": {"[10-1]": {"range_across_methods_as_percent_of_their_mean": 7, "it_is": "within 3% of the bulk's in at least one method"}, "[1-21]": {"range_across_methods_as_percent_of_their_mean": 4, "it_is": "within 3% of the bulk's in at least one method"}}, "inside_the_film": {"about": "In r²SCAN. The shares of the conductance along [10-1] weigh each state by its projections on the atoms' spheres, which favour d orbitals.", "layers": 3, "spacings_of_the_top_layers_in_the_bulk_and_here_A": [[1.222, 1.144], [1.222, 1.144]], "percent_of_the_conductance_by_layer_from_the_top": [["Ti", 48.8], ["N", 2.4], ["Ti", 48.8]]}, "structure_in_r²SCAN": {"repeat_A": [[2.9943, 0.0, 0.0], [1.4972, 2.5932, 0.0]], "currents'_directions": {"[10-1]": [1.0, 0.0, 0.0], "[1-21]": [0.0, -1.0, 0.0]}, "atoms_A": [["Ti", 1.497, 0.864, 7.556], ["N", 2.994, 1.729, 8.7], ["Ti", 0.0, 0.0, 9.844]], "their_moments_muB": [-0.53, 0.0, 0.53]}, "notes_on_the_results": {"doubts": ["It has moments in r²SCAN, unlike the bulk in these runs. r²SCAN tends to overestimate a metal's moments, so they may be too large or spurious."]}, "run_times": ["r²SCAN relaxation of a bulk crystal, in VASP, 4 runs (2 atoms): 19 to 41 s each on 16 vCPUs (AMD EPYC, Intel Xeon).", "r²SCAN bands of a bulk crystal, in VASP (2 atoms): 343 s on 16 vCPUs (Intel Xeon).", "PBEsol relaxation of a bulk crystal, in VASP, 4 runs (2 atoms): 11 to 24 s each on 16 vCPUs (AMD EPYC, Intel Xeon).", "PBEsol bands of a bulk crystal, in VASP (2 atoms): 87 s on 16 vCPUs (Intel Xeon).", "RPBE relaxation of a bulk crystal, in VASP, 4 runs (2 atoms): 8 to 22 s each on 16 vCPUs (AMD EPYC, Intel Xeon).", "RPBE bands of a bulk crystal, in VASP (2 atoms): 105 s on 16 vCPUs (Intel Xeon).", "PBEsol relaxation of a film, in VASP, 2 runs (3 atoms): 20 to 78 s each on 16 vCPUs (AMD EPYC, Intel Xeon).", "r²SCAN relaxation of a film, in VASP, 2 runs (3 atoms): 135 to 185 s each on 16 vCPUs (AMD EPYC, Intel Xeon).", "r²SCAN single point of a film, in VASP, 3 runs (3 atoms): 118 to 644 s each on 16 vCPUs (AMD EPYC).", "r²SCAN bands of a film, in VASP (3 atoms): 1,566 s on 16 vCPUs (AMD EPYC).", "r²SCAN single point of a bulk crystal, in VASP, 2 runs (2 atoms): 26 to 90 s each on 16 vCPUs (AMD EPYC, Intel Xeon).", "PBEsol bands of a film, in VASP (3 atoms): 342 s on 16 vCPUs (AMD EPYC).", "PBEsol single point of a film, in VASP (3 atoms): 102 s on 16 vCPUs (AMD EPYC).", "PBEsol single point of a bulk crystal, in VASP, 2 runs (2 atoms): 15 to 23 s each on 16 vCPUs (AMD EPYC, Intel Xeon).", "RPBE bands of a film, in VASP (3 atoms): 383 s on 16 vCPUs (Intel Xeon).", "RPBE single point of a film, in VASP (3 atoms): 64 s on 16 vCPUs (AMD EPYC).", "RPBE single point of a bulk crystal, in VASP, 2 runs (2 atoms): 20 to 29 s each on 16 vCPUs (AMD EPYC)."]}